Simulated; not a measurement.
{"formula": "BaSrRhIn", "space_group": "R3m", "property": "one free layer's structure and bands, and the energy to peel it off the crystal", "method": {"name": "r²SCAN+rVV10", "program": "dft", "known_error": "In our tests its exfoliation energies lay within the wide scatter of measurements for three crystals and 35% under the one measurement for a fourth, and of gapless layers only graphene has been compared, whose work function it put 0.3 eV too low."}, "notes": ["The layer is polar, so its work functions are for its lower face and then its upper one, by the heights in its structure.", "The layer's values leave out spin–orbit coupling.", "The layer was relaxed with about 14 Å of vacuum between its images, keeping its symmetry, and wasn't tested for distortions or unstable vibrations. Its cell is converged to about 0.3% by its stress, with any steps made between relaxations in fixed cells.", "The space group and the ground state are the bulk crystal's, as are the sizes of the errors in the later notes, though their warnings about the method hold for the layer too."], "caution": "Some of these results are doubtful; see the notes after them.", "values": {"exfoliation_energy_meV_per_Å2": 33.2, "exfoliation_energy_meV_per_atom": 152, "exfoliation_energy_from_a_better_stacking_meV_per_Å2": 33.5, "layer_band_gap_eV": 0.0, "layer_states_at_fermi_level_per_eV_per_atom": 0.85, "layer_work_function_eV": [2.69, 2.71], "layer_step_in_vacuum_level_eV": 0.02, "layer_magnetic_order": "none", "layer_thickness_between_outermost_nuclei_Å": 4.07, "layer_strain_when_freed_percent": 1.0, "layer_spacing_in_the_crystal_Å": 8.33, "shortest_contact_between_layers_Å": 4.86}, "structure": {"free_layer": {"layer_group_in_its_standard_setting": "p3m1", "cell": {"a": 4.641, "b": 4.641, "gamma": 120.0}, "columns": ["element", "x", "y", "height_Å"], "atoms": [["Ba", 0.0, 0.0, -2.037], ["Sr", 0.0, 0.0, 2.037], ["Rh", 0.3333, 0.6667, 0.071], ["In", 0.6667, 0.3333, 0.112]], "relaxed_in": "r²SCAN+rVV10"}, "bulk_crystal": {"cell": {"a": 4.597, "c": 24.989}, "sites": [["Ba", "3a", 0, 0, 0], ["Sr", "3a", 0, 0, 0.1703], ["Rh", "3a", 0, 0, 0.4204], ["In", "3a", 0, 0, 0.7563]], "relaxed_in": "r²SCAN+rVV10", "starting_structure": "a calculated one from the Alexandria database"}}, "ground_state": {"method": "r²SCAN+rVV10", "program": "dft", "energy_above_hull_meV_per_atom": 91, "magnetic_order": "none"}, "notes_on_the_results": {"notes": ["Those differ slightly, which adds to the error of any difference between the runs, and can by itself fail a check.", "By an estimate from runs of rigid layers, the crystal would gain 0.3 meV/Å² by sliding its layers to another stacking.", "The shortest contact between the crystal's layers is Ba–Sr, which may be partly a chemical bond, unlike those in the van der Waals crystals of our tests."]}, "run_times": {"this_property": ["r²SCAN+rVV10 single point, 3 runs (4 atoms, 1,152 k-points): 35 to 40 s each on 4 vCPUs (AMD EPYC), summing to 1.9 min.", "r²SCAN+rVV10 single point (4 atoms, 1,152 k-points): 25 s on 16 vCPUs (AMD EPYC).", "r²SCAN+rVV10 single point, 4 runs (4 atoms, 144 k-points, cell with vacuum): from 17 s to 2.0 min (spin-polarised) on 4 vCPUs (AMD EPYC), summing to 4.3 min.", "r²SCAN+rVV10 relaxation in a fixed cell, 3 runs (4 atoms, 144 k-points, cell with vacuum): from 53 s (3 steps) to 87 s (5 steps) on 4 vCPUs (AMD EPYC), summing to 3.3 min.", "r²SCAN+rVV10 single point with band energies (4 atoms, 144 k-points, bands at 95 k-points, cell with vacuum): 18 s on 16 vCPUs (AMD EPYC).", "Together these used 49 vCPU-minutes."]}}